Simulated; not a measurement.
{"formula": "CuAl", "space_group": "C2/m", "property": "Seebeck coefficient against doping and temperature", "of": {"carriers": "holes"}, "method": {"name": "Boltzmann equation at a constant relaxation time, on HSE06's bands with spin–orbit coupling, as our own script fitted them to its levels and r²SCAN's", "program": "The DFT code and BoltzTraP2 26.3.1", "known_error": "In our tests on five undoped semimetals at 300 K, it had the wrong sign in two, and missed the measured coefficients by 8 to 79 μV/K, while it gave another, Fe₂VAl, a false gap of about 1 eV. In later tests with the DFT code on ScAs and WSi₂, whose bands overlap by over 1 eV, it had the right signs, and missed their small coefficients by up to 7 μV/K. Our only test on a doped crystal whose bands overlap by over 0.1 eV in r²SCAN was Cu₃SbSe₄, which is really a semiconductor, and there it missed measured coefficients by up to 370 μV/K."}, "notes": ["Each mass is that of one parabolic band with as many holes and the same conductivity or Seebeck coefficient. Those are of the holes alone, and count the undoped crystal's own among them.", "The values without an axis are for grains of all orientations side by side. In so low a symmetry the axes are the conductivity's principal ones, which are found anew at each doping and temperature.", "While one sign of carrier conducts, the coefficient depends on how the relaxation time changes with energy, and not on its length. The second set of values has scattering in proportion to the density of states, which in doped crystals missed measurements by more, nearly always falling short, and sometimes had the wrong sign. Among undoped semimetals it had the measured sign in CoSi, NbP, NbAs, TaAs and ScAs, but on r²SCAN's bands not in Fe₂VAl.", "Doping only moves the Fermi level in the static crystal's bands, which is crude at 10²¹ per cm³. Phonon drag and polarons are left out, and whether the crystal can be so doped or so heated isn't calculated."], "caution": "Some of these results are doubtful; see the notes after them.", "structure": {"cell": {"a": 11.989, "b": 4.064, "c": 6.859, "beta": 124.98}, "sites": [["Cu", "2a", 0, 0, 0], ["Cu", "4i", 0.1088, 0, 0.4455], ["Cu", "4i", 0.2579, 0, 0.2753], ["Al", "2d", 0, 0.5, 0.5], ["Al", "4i", 0.1557, 0, 0.8499], ["Al", "4i", 0.3773, 0, 0.7591]], "relaxed_in": "r²SCAN", "starting_structure": "a measured one from the Crystallography Open Database"}, "values": {"seebeck_coefficient_microvolt_per_K": null}, "ground_state": {"method": "r²SCAN", "program": "dft", "energy_above_hull_meV_per_atom": 0, "magnetic_order": "none"}, "notes_on_the_results": {"notes": ["The fit to HSE06's levels misses by more than our check allows. The interpolation misses further points by about 57 meV, which is more than our check allows. So the figures are only a guide, and aren't counted as this crystal's values.", "The bands are r²SCAN's, corrected by a fit to HSE06's own levels at 67 k-points. Near the edges the fit misses a point that is left out of it by about 201 meV, on average.", "The bands have an overlap of 4.04 eV, against an overlap of 3.40 eV in r²SCAN with spin–orbit coupling. A narrow gap or an overlap can change much with the method, and these results with it. HSE06 was made self-consistent on a thin k-mesh, which can widen a narrow gap by about 0.05 eV.", "Within 0.3 eV of their top, the valence bands have maxima at a point near k = (0.76, 0, 0) (2 valleys), at a point near k = (0.72, 0, 0.1) (2 valleys, 0.02 eV lower), at a point near k = (0.83, 0.07, −0.04) (4 valleys, 0.11 eV lower), at a point near k = (0.64, 0.01, −0.01) (2 valleys, 0.16 eV lower) and further off at other points. Here k is in the reciprocal axes of the conventional cell. Valleys with a barrier of under 15 meV between them count as one.", "BoltzTraP2 interpolated the bands from 617 k-points that symmetry leaves distinct, and misses further points in and around the overlap by about 57 meV.", "If the real crystal has a gap, even HSE06 may leave it too narrow or closed, since the structure was relaxed without one, which can move the bonds that set it.", "The undoped crystal's own electrons and holes change the coefficient by 10 μV/K or more up to 10²¹ per cm³ at 300 K, up to 10²¹ at 600 K and up to 10²¹ at 900 K, and the second set's often at heavier doping and lower temperature too. Those values hang on the overlap, and on giving electrons and holes the same relaxation time.", "The undoped values hang on the overlap, and the coefficient above all on the assumption that electrons and holes have the same relaxation time.", "The highest power factor is sought among the dopings of 10¹⁷ to 10²¹ per cm³ that give the coefficient the carriers' own sign, and leave the Fermi level within 0.5 eV of the overlap. At 900 K it is still rising at one of those limits. At 300, 600 and 900 K its coefficient is under 100 μV/K in size, so the carriers' own conduction of heat would leave a poor thermoelectric."]}, "run_times": {"this_property": ["r²SCAN+SOC single point with band energies, 10 runs (10 atoms, 360 k-points): from 17 s (bands at 13 k-points) to 31 s (bands at 91 k-points) on 16 vCPUs (AMD EPYC), summing to 4.5 min.", "Gaussian-process model of a hybrid's correction to the bands, 5 runs: 1 to 2 s each on 4 vCPUs, summing to 6 s.", "HSE06+SOC single point with band energies, 4 runs (10 atoms, 36 k-points, light settings): from 4.4 min (bands at 12 k-points) to 6.4 min (bands at 18 k-points) on 16 vCPUs (AMD EPYC), summing to 21 min.", "BoltzTraP2, band interpolation and Boltzmann transport (10 atoms, 16 bands, 617 irreducible k-points): 12 s on 4 vCPUs (Intel Xeon).", "BoltzTraP2, band interpolation and search for valleys (10 atoms, 16 bands, 617 irreducible k-points): 4 s on 4 vCPUs (Intel Xeon).", "Together these used 6.8 vCPU-hours."]}}